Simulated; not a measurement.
{"formula": "C14H15AlBCl4NO2", "space_group": "P-1", "property": "effective masses", "method": {"name": "r²SCAN+rVV10 without spin–orbit coupling or phonons, as the bare bands' conductivity masses, averaged over each edge's carriers at 300 K", "program": "The DFT code and BoltzTraP2 26.3.1"}, "notes": ["A carrier's mass is the harmonic mean over directions.", "The distance to the next band is the least at one k-point, among the states within 0.1 eV of the edge.", "A density-of-states mass gives the effective density of states at 300 K, and can lie under the conductivity mass where a band isn't parabolic.", "Values are capped at 50 mₑ. A heavier mass is only rough, and the interpolation's noise can make it far too light.", "Coordinates of k are in the reciprocal axes of the conventional cell.", "The remaining notes are on the crystal's structure and ground state.", "In a crystal of molecules, the gap in r²SCAN+rVV10 was typically 35 to 45% narrower than by G₀W₀ in our tests."], "caution": "Some of these results are doubtful; see the notes after them.", "structure": {"cell": {"a": 6.794, "b": 7.574, "c": 17.207, "alpha": 84.74, "beta": 85.98, "gamma": 79.06}, "sites": [["N", "2i", 0.1982, 0.0992, 0.3332], ["H", "2i", 0.0271, 0.9411, 0.408], ["H", "2i", 0.099, 0.5805, 0.8695], ["H", "2i", 0.1055, 0.2178, 0.3469], ["H", "2i", 0.1799, 0.8472, 0.7041], ["H", "2i", 0.1829, 0.5035, 0.1952], ["H", "2i", 0.2238, 0.0158, 0.4527], ["H", "2i", 0.2871, 0.8142, 0.1046], ["H", "2i", 0.2824, 0.8384, 0.3883], ["H", "2i", 0.3133, 0.9546, 0.8184], ["H", "2i", 0.4184, 0.919, 0.2167], ["H", "2i", 0.4162, 0.233, 0.2729], ["H", "2i", 0.3872, 0.7409, 0.9779], ["H", "2i", 0.4322, 0.1996, 0.3765], ["H", "2i", 0.4694, 0.5749, 0.8577], ["H", "2i", 0.5113, 0.013, 0.3192], ["Al", "2i", 0.1953, 0.4399, 0.6246], ["B", "2i", 0.1026, 0.156, 0.9339], ["C", "2i", 0.0236, 0.0807, 0.8647], ["C", "2i", 0.0546, 0.3845, 0.1073], ["C", "2i", 0.08, 0.9223, 0.7465], ["C", "2i", 0.1036, 0.2932, 0.041], ["C", "2i", 0.1255, 0.0419, 0.2624], ["C", "2i", 0.1533, 0.9838, 0.8102], ["C", "2i", 0.1828, 0.8888, 0.1457], ["C", "2i", 0.1812, 0.9626, 0.4011], ["C", "2i", 0.2141, 0.4303, 0.1431], ["C", "2i", 0.2587, 0.9489, 0.2092], ["C", "2i", 0.3005, 0.2489, 0.0108], ["C", "2i", 0.4058, 0.1392, 0.3241], ["C", "2i", 0.4115, 0.3853, 0.113], ["C", "2i", 0.4595, 0.2925, 0.0456], ["O", "2i", 0.0218, 0.7667, 0.0058], ["O", "2i", 0.3024, 0.1616, 0.9437], ["Cl", "2i", 0.1217, 0.5397, 0.3488], ["Cl", "2i", 0.2324, 0.6925, 0.5635], ["Cl", "2i", 0.3059, 0.2171, 0.5561], ["Cl", "2i", 0.346, 0.4078, 0.732]], "relaxed_in": "r²SCAN+rVV10", "starting_structure": "a measured one from the Crystallography Open Database"}, "values": {"electron_mass_mₑ": 16, "electron_masses_by_direction_mₑ": {"along b": 5.4, "at 13° from the normal to the bc plane": "over 50", "at 10° from the normal to the ab plane": "over 50"}, "electron_density_of_states_mass_mₑ": 10, "effective_density_of_conduction_states_at_300_K_per_cm3": 8e+20, "conduction_bottom_at": "zone-boundary point k = (0.5, 0.5, 0.5)", "distance_to_the_next_conduction_band_eV": 0.11, "hole_mass_mₑ": 8.4, "hole_masses_by_direction_mₑ": {"at 6° from [110]": 3.6, "at 12° from [1−10]": 13, "normal to the ab plane": "over 50"}, "hole_density_of_states_mass_mₑ": 5.6, "effective_density_of_valence_states_at_300_K_per_cm3": 3.3e+20, "valence_top_at": "zone-boundary point k = (0.5, 0, 0)", "distance_to_the_next_valence_band_eV": 0.21}, "ground_state": {"method": "r²SCAN+rVV10", "program": "dft", "energy_above_hull_meV_per_atom": 172, "magnetic_order": "none"}, "notes_on_the_results": {"notes": ["Electrons, whose edge lies at the zone-boundary point k = (0.5, 0.5, 0.5): 5.42 mₑ along b, 270 at 13° from the normal to the bc plane and 690 at 10° from the normal to the ab plane, with a harmonic mean of 15.8. Their density-of-states mass, with all bands and valleys, is 10.1 mₑ. At the edge's own wavevector, the next band lies 0.26 eV higher. Among the states within 0.1 eV of the edge, that vertical distance falls to about 0.11 eV.", "Holes, whose edge lies at the zone-boundary point k = (0.5, 0, 0): 3.56 mₑ at 6° from [110], 13.0 at 12° from [1−10] and 25000 normal to the ab plane, with a harmonic mean of 8.38. Their density-of-states mass, with all bands and valleys, is 5.62 mₑ. At the edge's own wavevector, the next band lies 0.50 eV lower. Among the states within 0.1 eV of the edge, that vertical distance falls to about 0.21 eV.", "HSE06 puts the conduction bottom at zone-boundary point k = (0.5, 0.5, 0), so the electrons' masses may differ from these."], "on_the_method": {"known_error": "We have no test on crystals of molecules or on bands as narrow as its electrons' and holes', whose masses depend strongly on the functional, and whose real carriers often hop as small polarons."}}, "run_times": {"this_property": ["r²SCAN+rVV10 single point with band energies, 5 runs (76 atoms, 12 k-points): from 18 s (bands at 1 k-point) to 76 s (bands at 320 k-points) on 16 vCPUs, summing to 3.9 min.", "BoltzTraP2, band interpolation and Boltzmann transport (76 atoms, 5 bands, 250 irreducible k-points): 2 s on 4 vCPUs (AMD EPYC).", "Together these used 62 vCPU-minutes."]}}